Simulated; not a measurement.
{"formula": "RbNa2TiF6", "space_group": "Pnnm", "property": "band gap", "method": {"name": "HSE06, without phonons or spin–orbit coupling", "program": "dft", "known_error": "In our tests on 44 magnetic insulators of 3d metals, HSE06 missed the measured gap, mostly an edge of absorption, by 0.7 eV on average, and was usually too wide."}, "notes": ["Excitations within a partly filled d shell can absorb light far below this gap.", "The remaining notes are on the crystal's structure and ground state.", "r²SCAN+U can choose the wrong magnetic order, or give one to a crystal that really has none.", "A U can give moments to a compound with one d electron that really has none, as it does the metal SrVO₃, and VO₂, whose ions really pair."], "caution": "The crystal's structure or ground state is in some doubt; see the notes after the results.", "structure": {"cell": {"a": 5.823, "b": 6.282, "c": 8.311}, "sites": [["Rb", "2a", 0, 0, 0], ["Na", "4f", 0, 0.5, 0.2106], ["Ti", "2b", 0, 0, 0.5], ["F", "4g", 0.1944, 0.3645, 0], ["F", "8h", 0.1289, 0.1979, 0.3362]], "relaxed_in": "r²SCAN+U (U = 1.4 eV on Ti)", "starting_structure": "a calculated one from the Alexandria database"}, "values": {"band_gap_eV": 3.24, "gap_type": "direct", "valence_top_at": "Γ", "conduction_bottom_at": "Γ", "least_direct_gap_eV": 3.24, "sizes_of_the_largest_moments_within_atomic_spheres_μB": {"Ti": 0.73}}, "ground_state": {"method": "r²SCAN+U", "program": "dft", "energy_above_hull_meV_per_atom": 56, "band_gap_eV": 2.03, "magnetic_order": "ferromagnetic", "kind_of_order_is_decided_in_this_method": false}, "notes_on_the_results": {"notes": ["Both edges belong to the majority spin.", "The remaining notes are on the crystal's structure and ground state.", "The crystal's relaxation began in space group P2_1/c with 20 atoms in the primitive cell, and ended within 0.03 Å of the higher symmetry of space group Pnnm.", "The magnetic order is undecided, since the lowest states are too close to rank with confidence."]}, "run_times": {"this_property": ["HSE06 single point with band energies (20 atoms, 24 k-points, bands at 4 k-points, spin-polarised): 21 s on 16 vCPUs (AMD EPYC)."]}}